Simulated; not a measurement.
{"formula": "HoOF", "space_group": "R-3m", "property": "refractive index and optical absorption", "method": {"name": "r²SCAN by independent particles, moved to HSE06's gap, without excitons, local fields, phonons or spin–orbit coupling", "program": "our DFT code"}, "notes": ["The 4f electrons of Ho are held in the core, so every transition from or to them is missing, and the real crystal can absorb light below these onsets.", "The onsets share the error of HSE06's gap. In our tests on 19 crystals other than halides to which it gave over 6 eV, HSE06 missed the measured gap, mostly an edge of absorption, by 0.65 eV on average, and was usually too narrow.", "Coordinates of k are in the reciprocal axes of the conventional cell.", "The remaining notes are on the crystal's structure and ground state.", "Ho is calculated as trivalent, with its 4f electrons held in the core, so their moment and levels are left out. Its PAW file is pslibrary's, regenerated with an added f projector that was set by agreement with VASP.", "The gap in r²SCAN is usually too narrow, but the 4f levels that are left out, above all Pr's and Tb's, can really lie inside a wide gap, and make the real one narrower still."], "caution": "The crystal's structure or ground state is in some doubt; see the notes after the results.", "values": {"refractive_index_at_long_wavelengths": 1.77, "electronic_permittivity": 3.14, "refractive_index_at_589_nm": 1.79, "refractive_index_at_589_nm_by_polarisation": {"across c": 1.8, "along c": 1.77}, "birefringence_at_long_wavelengths": 0.024, "birefringence_at_589_nm": 0.026, "abbe_number": 64, "onset_of_direct_absorption_at_1_per_μm_eV": 6.78, "onset_above_band_gap_eV": 0.02, "onset_of_direct_absorption_at_10_per_μm_eV": 7.81, "direct_absorption_at_589_nm_per_μm": 0, "efficiency_of_an_ideal_solar_cell_0.5_μm_thick_by_direct_absorption_percent": 0.0}, "measured": ["Measured on HoOF (orthorhombic): refractive index 1.8 (at 589 nm).", "Measured on HoOF (phase not stated): refractive index 1.785 (at 589 nm)."], "structure": {"cell": {"a": 3.765, "c": 18.729}, "sites": [["Ho", "6c", 0, 0, 0.2416], ["O", "6c", 0, 0, 0.1212], ["F", "6c", 0, 0, 0.3695]], "relaxed_in": "r²SCAN", "starting_structure": "a calculated one from the Materials Project"}, "ground_state": {"method": "r²SCAN", "program": "our DFT code", "energy_above_hull_meV_per_atom": 0, "magnetic_order_without_4f_moments": "none"}, "notes_on_the_results": {"notes": ["Every transition is moved up by 1.13 eV, which makes the least direct gap 6.77 eV, as in HSE06. That is also its band gap.", "The transition across r²SCAN's least direct gap, at a point near k = (0.34, 0.34, 0), is weak: its Kane energy 2|p|²/m is 0.15 eV, as a mean over polarisations (0.00 across c and 0.46 along c). The first transition at that point whose mean Kane energy is 1 eV or more lies 1.48 eV higher.", "Some polarisation reaches 1 per μm at 6.77 eV, and at 7.43 eV all of them do, a spread of 0.66 eV. By axis, it is first reached at 7.43 eV across c and 6.77 eV along c.", "Up to 14 eV, the mean ε₂, smoothed, has peaks of 4.8 at 9.2 eV, 6.0 at 12.0 eV and 5.0 at 12.8 eV.", "The remaining notes are on the crystal's structure and ground state.", "Only estimates put some other structures of this formula higher, so one may still be lower. They rest on stored DFT results in VASP's r²SCAN, shifted by a fit to the scale of our DFT code's r²SCAN. Only the shift depends on structures that a learned potential relaxed."], "on_the_method": {"known_error": "We have no test with 4f electrons held in the core, and in our tests on 54 other crystals with direct gaps over 1.2 eV, it missed the refractive index measured below the gap by 3% on average."}}, "run_times": {"this_property": ["Our DFT code, HSE06 single point with band energies (6 atoms, 64 k-points, bands at 3 k-points): 14 s on 16 vCPUs (AMD EPYC).", "Our DFT code, r²SCAN single point with independent-particle optics, 2 runs (6 atoms, 256 k-points): 5 s (1 k-point for the optics, 23 empty bands) and 2.2 min (29 empty bands) on 4 vCPUs (AMD EPYC).", "Together these used 13 vCPU-minutes."]}}